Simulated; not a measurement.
{"formula": "LiLaAmSbO6", "space_group": "P-1", "property": "refractive index and optical absorption", "method": {"name": "r²SCAN by independent particles, moved to HSE06's gap, without excitons, local fields, phonons or spin–orbit coupling", "program": "dft", "known_error": "We have no test on magnets, and in our tests on 54 other crystals with direct gaps over 1.2 eV, it missed the refractive index measured below the gap by 3% on average."}, "notes": ["Spin–orbit coupling, which is left out, splits a partly filled f shell, and may change the gap and this spectrum markedly.", "The onsets share the error of HSE06's gap. We have no test on such magnets, and in our tests on four magnetic dioxides of actinides HSE06 missed the measured gap by 0.3 eV on average.", "Coordinates of k are in the reciprocal axes of the conventional cell.", "The remaining notes are on the crystal's structure and ground state.", "Nearly all the compounds of Am from which the hull is built are copies of like elements' compounds, so a missing competing phase is likelier than usual.", "A partly filled 5f shell has several states in r²SCAN, and a calculation can end in one that is up to 0.1 eV per atom above the lowest, with another gap and another ranking of the magnetic orders. In our tests against measurement, r²SCAN bound trivalent americium too weakly, by about 0.8 eV for each Am atom, and tetravalent by 0.4. So it can make americium divalent where it really isn't.", "The ground state's moments on americium are the spins alone, without the orbital moments that spin–orbit coupling brings. In trivalent americium, the usual kind, the orbital moment cancels the spin, so americium may really have no moment.", "r²SCAN puts the filled 5f levels of americium too high and the empty ones too low, so the real gap may be much wider than r²SCAN's, as it was by 1.5 to 2 eV in our tests of three dioxides.", "The ground state's two gaps alone don't show whether spin–orbit coupling has inverted the bands.", "With spin–orbit coupling a gap in r²SCAN is usually too narrow, unless the bands are inverted, so it needn't be nearer the real one than the gap without.", "r²SCAN can choose the wrong magnetic order, or give one to a crystal that really has none."], "caution": "The crystal's structure or ground state is in some doubt; see the notes after the results.", "values": {"refractive_index_at_long_wavelengths": 1.95, "electronic_permittivity": 3.79, "refractive_index_at_589_nm": 1.98, "refractive_index_at_589_nm_by_polarisation": {"at 14° from b": 1.97, "at 18° from a": 1.98, "at 15° from c": 2.0}, "birefringence_at_long_wavelengths": 0.02, "birefringence_at_589_nm": 0.03, "abbe_number": 31, "onset_of_direct_absorption_at_1_per_μm_eV": 3.2, "onset_above_band_gap_eV": 0.03, "onset_of_direct_absorption_at_10_per_μm_eV": 3.57, "direct_absorption_at_589_nm_per_μm": 0, "efficiency_of_an_ideal_solar_cell_0.5_μm_thick_by_direct_absorption_percent": 2.6}, "structure": {"cell": {"a": 5.58, "b": 5.739, "c": 7.898, "alpha": 89.88, "beta": 89.64, "gamma": 89.15}, "sites": [["Li", "1a", 0, 0, 0], ["Li", "1h", 0.5, 0.5, 0.5], ["La", "2i", 0.0098, 0.4504, 0.7512], ["Am", "2i", 0.4933, 0.9494, 0.7498], ["Sb", "1b", 0, 0, 0.5], ["Sb", "1e", 0.5, 0.5, 0], ["O", "2i", 0.0962, 0.9738, 0.2583], ["O", "2i", 0.1855, 0.7104, 0.5478], ["O", "2i", 0.2068, 0.6878, 0.9579], ["O", "2i", 0.2932, 0.1816, 0.5462], ["O", "2i", 0.3206, 0.2071, 0.9542], ["O", "2i", 0.4164, 0.4681, 0.2429]], "relaxed_in": "r²SCAN", "starting_structure": "a guess, made by putting other elements into another crystal's structure, with its cell estimated from like compounds, by learned potentials and a fit to DFT's volumes"}, "ground_state": {"method": "r²SCAN", "program": "dft", "energy_above_hull_meV_per_atom": 27, "magnetic_order": "ferromagnetic", "kind_of_order_is_decided_in_this_method": false}, "notes_on_the_results": {"notes": ["Every transition is moved up by 2.64 eV, which makes the least direct gap 3.19 eV, as in HSE06. The band gap in HSE06 is 3.16 eV, and without phonons nothing is absorbed between the two.", "The transition across r²SCAN's least direct gap, at the zone-boundary point k = (0.5, 0.5, 0), is forbidden or nearly so: its Kane energy 2|p|²/m is under 0.01 eV. No transition at that point up to 3.0 eV higher has a mean Kane energy of 1 eV.", "Some polarisation reaches 1 per μm at 3.19 eV, and at 3.33 eV all of them do, a spread of 0.14 eV. The first polarisation lies at 25° from c and the last at 27° from a, 71° apart.", "Up to 10 eV, the mean ε₂, smoothed by 0.1 eV, has peaks of 0.90 at 3.5 eV, 0.80 at 6.7 eV and 4.4 at 9.1 eV.", "Sunlight (AM1.5G) offers 1.2 mA/cm² above the band gap of 3.16 eV, of which a film 500 nm thick on a mirror, with no reflection at its front, absorbs 1.0. With only the radiative loss of a perfect absorber with that gap, a film's efficiency would be 2.6%. That is as uncertain as the absorption near the edge.", "The shift exceeds the gap that it corrects, so the strength of the absorption near the edge is uncertain. Where that absorption is strong, the index is uncertain too, even at long wavelengths. In a magnet one shift for all transitions is crude, and those within an ion's own shell, which colour many such crystals, are missing. With Am, spin–orbit coupling could lower the edge by anything from almost nothing to about 1.2 eV, and no value from this spectrum is corrected for that. If p, d or f levels of Am and Sb form a band edge, spin–orbit coupling mixes them, which can brighten a weak or forbidden transition, though not one that parity forbids, and can shrink the spread between polarisations. r²SCAN misplaces the f levels of La and Am, so the transitions from or to them are unreliable.", "The remaining notes are on the crystal's structure and ground state.", "The magnetic order is undecided, since the lowest states are too close to rank with confidence.", "The gap depends on the order: in r²SCAN and on the same k-points, another state, with opposed spins and no net moment, has a gap that is 0.08 eV wider."]}, "run_times": {"this_property": ["HSE06 single point with band energies, 2 runs (20 atoms, 36 k-points, bands at 7 k-points, spin-polarised): 11 to 12 min each on 16 vCPUs (Intel Xeon).", "PBEsol+U single point, 2 runs (20 atoms, 12 k-points, spin-polarised): 21 to 36 s each on 4 vCPUs (Intel Xeon).", "PBEsol+U search for the lowest filling of the orbitals (20 atoms, 12 k-points, spin-polarised, light settings): 75 s on 4 vCPUs (Intel Xeon).", "r²SCAN single point with independent-particle optics, 2 runs (20 atoms, 160 k-points, spin-polarised): 2.0 min (1 k-point for the optics, 74 empty bands) and 17 min (105 empty bands, k·p interpolation between the k-points) on 16 vCPUs (Intel Xeon).", "Together these used 11 vCPU-hours."]}}